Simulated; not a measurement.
{"material": "amorphous SiO₂/largely crystalline HfO₂ with an oxide layer of Tm, at 3.6×10¹⁴ cations/cm²", "family": "thinner and thicker dipole layers between amorphous silica and largely crystalline hafnia", "design": {"dopant": "Tm", "codopant": null, "share": 50, "cations": 4}, "added_cations_1e14_per_cm2": {"Tm": 3.63}, "method": "Learned potentials made this structure. NEP89 quenched the two films, and PET-MAD relaxed them, and then, with every mass set to 25 u, melted the middle of the stack at 5000 K, held it at 3200 K for 4.5 ps, cooled it to 1400 K in 9 ps and then to 100 K, and relaxed it. r²SCAN in our DFT code at 500 eV (PAW, Γ point, dipole correction) then relaxed it for up to 12 steps, towards 0.12 eV/Å. Atoms tagged 0 stayed where the potentials put them, and those tagged 2 moved as one body. The undoped stacks' and crystalline oxides' values were calculated beforehand in our DFT code, with the same PAW files. A threshold shift is the vacuum step of a blank, which is the same stack with a layer of HfO₂, less this stack's. The learned potential is poor for open 4f shells, so it melted Lu in place of Tm, and only the DFT relaxation tells the two apart. There Tm is trivalent, with its 4f electrons held in the core, so their levels are left out of the gap. The blank's layer has as many cations as this one. What HSE06 adds to the blank is taken from a blank with eight. No cell was tested for whether bonds still join the silica to the hafnia.", "check_against_measurements": "At this dose the method failed its check. With La, Al and Y, mean shifts from the blank were 0.165 V off, where predicting no shift gives 0.166, though the three came out in the measured order. From the stack with no layer, which wasn't the check's zero, they were 0.05 V off. The measured values were interpolated or scaled from other doses, and the other elements and quantities are unchecked at this one. No measured shift was compared for Tm.", "limits": "There is no silicon channel, gate metal or fixed charge, and the layer was put at the interface by hand. The potentials have no explicit long-range electrostatics. PET-MAD's energies favour large dipoles more than r²SCAN's do, so it probably exaggerates differences between layers. The slab's free faces can set its gap. The melt's height is fixed by an assumed volume for each oxide, which the added thickness mostly repeats.", "note": "This is one small glass. Its step scatters from glass to glass by 0.6 to 1.2 V, depending on the layer, so only the mean of many is a prediction. A state's shares are as our DFT code divides it among the atoms, and another division would give other shares.", "caution": "Some of these results are doubtful; see the notes after them.", "zero_of_the_shifts": "The blank only adds HfO₂ to HfO₂, which should shift nothing, yet its vacuum step lies 0.21 ± 0.05 V from that of the stack with no layer, for an unknown cause. So the zero of these shifts is unsure by about that much, and those from the blank were mostly more negative than the measured ones. This layer's mean shift is negative from the blank and positive from the stack with no layer, so the calculation doesn't show which way it moves a threshold.", "threshold_shift_of_all_cells_V": {"mean": -0.012, "standard_error": 0.068, "cells": 128, "mean_from_the_stack_with_no_layer": 0.201}, "r2SCAN": {"vacuum_step_hafnia_less_silica_eV": -0.968, "slab_gap_eV": 4.344, "highest_filled_state_shares": {"O": 0.95, "Si": 0.0, "Hf": 0.05, "Tm": 0.0}, "lowest_empty_state_shares": {"O": 0.41, "Si": 0.0, "Hf": 0.59, "Tm": 0.0}, "threshold_shift_V": -0.387, "largest_force_left_eV_per_angstrom": 0.112, "dopants": {"Tm": {"effective_coordination_number": 4.87, "oxygen_bond_angstrom": 2.197, "share_of_its_oxygens_on_Si": 0.53, "share_of_its_oxygens_on_Hf": 0.65}}, "Si_O_Si_bridges": 42, "oxygens_on_one_Si": 12, "O_O_bonds": 0}, "structure_from_the_learned_potentials": {"cell_angstrom": [10.5, 10.5, 28.0], "elements": "O O O O O O Si Si O Si Si O Si Si O O O Si O O O O O Si O Si O O O O O O Si O O Si Si Si O Si O O O O Si O O O Si O O Si Si Si O Si O O O Si O Si O O O Si O O O Si O O O Hf O Hf O O Hf O O O O O Hf Hf O O O O O O Hf O Hf O O O O Hf O O O O O O Hf Hf Hf Hf O O Hf O O O Hf Hf O O O Hf O O O Hf Hf Hf O Hf O O O Hf Hf O O Hf O O O O O Hf O Tm O Tm Tm O O O Tm O", "tags": "0100101101011100000011111000011001011101100101010000111000100011111111112112211222121222121121121111222111121211222221222121222221211211121121111111111111", "positions_angstrom": [[6.141, 8.973, 7.494], [0.581, 5.859, 12.144], [9.391, 1.949, 9.254], [10.166, 5.298, 6.448], [0.85, 7.685, 10.067], [6.963, 2.756, 8.606], [8.361, 3.21, 9.369], [0.925, 9.483, 13.201], [1.742, 6.793, 5.676], [3.784, 8.323, 13.595], [8.683, 5.002, 7.054], [8.572, 0.206, 11.318], [3.893, 5.064, 13.961], [8.679, 1.711, 15.817], [5.403, 3.307, 6.649], [3.148, 7.397, 7.853], [1.824, 9.548, 8.177], [3.17, 6.574, 6.448], [3.683, 3.306, 8.626], [4.172, 9.455, 9.243], [4.018, 8.897, 12.095], [5.142, 4.225, 13.553], [9.054, 6.596, 10.954], [3.322, 3.514, 10.2], [4.754, 7.22, 10.338], [0.199, 6.823, 6.198], [8.494, 9.266, 6.77], [4.538, 7.1, 5.72], [6.724, 8.22, 5.199], [2.592, 1.783, 13.802], [2.148, 8.49, 13.763], [7.877, 6.436, 6.833], [0.592, 8.653, 8.764], [3.06, 2.143, 11.075], [10.077, 9.801, 9.247], [9.002, 0.388, 9.763], [0.005, 7.185, 11.36], [4.8, 8.82, 10.638], [7.638, 0.006, 9.008], [8.125, 5.333, 11.41], [7.979, 8.813, 15.991], [3.407, 5.007, 6.7], [8.854, 4.558, 8.627], [1.978, 4.428, 10.41], [5.357, 8.448, 6.137], [8.111, 5.084, 13.001], [4.016, 9.436, 6.479], [1.345, 0.232, 12.201], [8.147, 7.855, 5.988], [7.968, 3.675, 6.368], [6.979, 1.038, 6.661], [7.304, 10.127, 7.482], [2.014, 1.755, 12.309], [5.296, 5.724, 10.113], [0.06, 4.741, 15.448], [4.506, 4.257, 7.615], [0.11, 7.644, 7.6], [5.345, 5.358, 8.529], [6.169, 9.596, 10.97], [3.329, 9.028, 7.927], [9.567, 7.525, 5.22], [6.842, 2.643, 6.996], [8.316, 3.762, 10.9], [6.525, 1.53, 12.297], [8.72, 2.842, 17.042], [7.044, 0.05, 12.005], [4.49, 4.486, 10.795], [7.038, 9.734, 13.427], [6.72, 5.764, 10.804], [1.447, 4.499, 11.944], [10.468, 8.44, 12.393], [4.527, 9.059, 14.86], [10.419, 3.686, 22.8], [3.321, 9.558, 17.244], [3.503, 7.892, 18.451], [10.418, 10.377, 21.274], [5.168, 9.258, 20.987], [5.21, 5.464, 17.204], [5.18, 6.714, 18.739], [5.167, 6.536, 20.788], [5.168, 4.007, 20.978], [6.916, 3.687, 22.797], [10.443, 0.193, 19.19], [8.668, 9.262, 20.981], [5.287, 1.41, 18.591], [6.918, 5.125, 21.268], [10.42, 6.493, 22.739], [10.416, 1.243, 22.751], [3.256, 4.865, 15.448], [1.667, 9.257, 20.982], [10.426, 5.55, 19.141], [3.457, 5.34, 19.138], [1.667, 7.784, 22.371], [3.351, 0.019, 19.046], [3.489, 4.133, 17.448], [8.669, 4.012, 20.985], [9.644, 2.139, 14.647], [10.107, 7.369, 15.117], [8.614, 5.522, 17.214], [6.482, 9.869, 15.308], [5.175, 1.286, 20.79], [8.668, 6.539, 20.785], [3.415, 8.933, 22.801], [7.005, 0.193, 19.147], [1.697, 8.181, 16.708], [0.329, 10.063, 14.608], [6.811, 4.104, 17.351], [1.668, 2.538, 22.376], [8.461, 6.84, 18.737], [5.167, 7.786, 22.374], [1.601, 3.0, 17.01], [7.261, 4.177, 15.4], [10.42, 5.123, 21.268], [3.418, 6.49, 22.743], [1.672, 6.534, 20.785], [10.416, 8.934, 22.798], [3.418, 10.371, 21.273], [10.013, 8.97, 16.267], [6.917, 6.493, 22.742], [6.918, 8.935, 22.8], [8.669, 1.292, 20.79], [1.613, 1.531, 18.676], [1.67, 4.005, 20.981], [7.178, 1.31, 15.342], [3.419, 3.684, 22.798], [3.419, 5.123, 21.268], [8.667, 7.789, 22.37], [5.169, 2.539, 22.372], [3.42, 1.242, 22.742], [8.726, 1.347, 18.738], [1.664, 1.285, 20.793], [10.106, 7.962, 18.147], [6.797, 7.836, 18.475], [6.918, 10.377, 21.275], [10.433, 4.255, 17.497], [1.86, 0.402, 16.918], [4.008, 6.721, 13.809], [8.668, 2.539, 22.377], [5.128, 10.478, 17.002], [5.124, 2.914, 17.088], [6.922, 1.244, 22.75], [10.409, 2.733, 18.894], [3.403, 2.553, 18.825], [1.503, 7.03, 18.609], [0.873, 2.986, 12.227], [6.881, 3.204, 13.514], [9.295, 0.495, 16.776], [1.514, 6.371, 15.268], [8.759, 5.663, 14.975], [2.573, 4.759, 13.057], [1.639, 5.586, 17.305], [6.96, 2.618, 18.772], [1.152, 1.687, 15.256], [6.914, 5.342, 19.168]]}, "structure_after_r2SCAN": {"cell_angstrom": [10.5, 10.5, 28.0], "elements": "O O O O O O Si Si O Si Si O Si Si O O O Si O O O O O Si O Si O O O O O O Si O O Si Si Si O Si O O O O Si O O O Si O O Si Si Si O Si O O O Si O Si O O O Si O O O Si O O O Hf O Hf O O Hf O O O O O Hf Hf O O O O O O Hf O Hf O O O O Hf O O O O O O Hf Hf Hf Hf O O Hf O O O Hf Hf O O O Hf O O O Hf Hf Hf O Hf O O O Hf Hf O O Hf O O O O O Hf O Tm O Tm Tm O O O Tm O", "tags": "0100101101011100000011111000011001011101100101010000111000100011111111112112211222121222121121121111222111121211222221222121222221211211121121111111111111", "positions_angstrom": [[6.141, 8.973, 7.494], [0.609, 5.912, 12.133], [9.391, 1.949, 9.254], [10.166, 5.298, 6.448], [0.953, 7.692, 10.035], [6.963, 2.756, 8.606], [8.355, 3.203, 9.364], [0.932, 9.571, 13.039], [1.742, 6.793, 5.676], [3.801, 8.461, 13.532], [8.683, 5.002, 7.054], [8.586, 0.22, 11.314], [3.992, 5.193, 13.804], [8.684, 1.936, 15.592], [5.403, 3.307, 6.649], [3.148, 7.397, 7.853], [1.824, 9.548, 8.177], [3.17, 6.574, 6.448], [3.683, 3.306, 8.626], [4.172, 9.455, 9.243], [4.063, 9.067, 12.06], [5.262, 4.392, 13.389], [9.146, 6.609, 10.767], [3.331, 3.561, 10.176], [4.715, 7.243, 10.382], [0.199, 6.823, 6.198], [8.494, 9.266, 6.77], [4.538, 7.1, 5.72], [6.724, 8.22, 5.199], [2.657, 1.738, 13.699], [2.148, 8.571, 13.619], [7.877, 6.436, 6.833], [0.592, 8.653, 8.764], [3.101, 2.177, 11.007], [10.077, 9.801, 9.247], [9.006, 0.389, 9.761], [0.051, 7.212, 11.289], [4.825, 8.851, 10.62], [7.638, 0.006, 9.008], [8.154, 5.417, 11.267], [8.064, 9.036, 15.899], [3.407, 5.007, 6.7], [8.854, 4.558, 8.627], [1.964, 4.452, 10.353], [5.357, 8.448, 6.137], [8.149, 5.267, 12.853], [4.016, 9.436, 6.479], [1.384, 0.268, 12.0], [8.147, 7.855, 5.988], [7.968, 3.675, 6.368], [6.979, 1.038, 6.661], [7.304, 10.127, 7.482], [2.074, 1.765, 12.215], [5.289, 5.772, 10.093], [0.081, 4.943, 15.212], [4.506, 4.257, 7.615], [0.11, 7.644, 7.6], [5.345, 5.358, 8.529], [6.229, 9.572, 10.902], [3.329, 9.028, 7.927], [9.567, 7.525, 5.22], [6.842, 2.643, 6.996], [8.268, 3.788, 10.886], [6.506, 1.567, 12.164], [8.756, 3.066, 16.811], [7.034, 0.08, 11.942], [4.493, 4.533, 10.77], [6.979, 9.788, 13.368], [6.766, 5.866, 10.656], [1.478, 4.547, 11.9], [10.463, 8.498, 12.275], [4.477, 9.187, 14.842], [10.464, 3.976, 22.548], [3.353, 9.791, 16.975], [3.573, 8.159, 18.197], [10.462, 10.667, 21.023], [5.213, 9.548, 20.736], [5.238, 5.703, 16.976], [5.234, 6.981, 18.49], [5.212, 6.826, 20.536], [5.213, 4.297, 20.726], [6.96, 3.977, 22.546], [10.482, 0.447, 18.939], [8.712, 9.552, 20.73], [5.321, 1.669, 18.355], [6.962, 5.415, 21.016], [10.465, 6.783, 22.488], [10.46, 1.533, 22.5], [3.31, 4.996, 15.26], [1.712, 9.547, 20.731], [10.477, 5.794, 18.9], [3.454, 5.645, 18.891], [1.712, 8.074, 22.12], [3.383, 0.287, 18.788], [3.516, 4.364, 17.243], [8.713, 4.302, 20.734], [9.543, 2.373, 14.343], [10.162, 7.594, 14.972], [8.659, 5.752, 16.996], [6.517, 10.031, 15.258], [5.22, 1.576, 20.539], [8.712, 6.829, 20.534], [3.459, 9.223, 22.55], [7.057, 0.456, 18.886], [1.745, 8.39, 16.49], [0.349, 10.254, 14.387], [6.838, 4.346, 17.131], [1.712, 2.828, 22.125], [8.507, 7.114, 18.489], [5.212, 8.076, 22.123], [1.618, 3.208, 16.779], [7.306, 4.374, 15.196], [10.465, 5.413, 21.017], [3.463, 6.78, 22.492], [1.717, 6.824, 20.534], [10.461, 9.224, 22.547], [3.462, 10.661, 21.022], [10.119, 9.203, 16.106], [6.962, 6.783, 22.491], [6.963, 9.225, 22.549], [8.714, 1.581, 20.539], [1.648, 1.76, 18.422], [1.714, 4.294, 20.73], [7.182, 1.472, 15.189], [3.464, 3.974, 22.547], [3.463, 5.413, 21.017], [8.712, 8.079, 22.118], [5.214, 2.829, 22.121], [3.465, 1.532, 22.491], [8.77, 1.601, 18.491], [1.708, 1.574, 20.542], [10.181, 8.2, 17.968], [6.835, 8.098, 18.212], [6.963, 10.667, 21.024], [10.466, 4.491, 17.275], [1.856, 0.605, 16.667], [4.064, 6.862, 13.679], [8.713, 2.829, 22.125], [5.166, 10.732, 16.799], [5.156, 3.149, 16.872], [6.967, 1.534, 22.499], [10.444, 2.987, 18.667], [3.424, 2.819, 18.608], [1.597, 7.24, 18.371], [0.946, 3.028, 12.24], [7.008, 3.298, 13.334], [9.428, 0.766, 16.504], [1.556, 6.553, 15.021], [8.774, 5.922, 14.789], [2.681, 4.854, 12.9], [1.674, 5.795, 17.056], [7.004, 2.883, 18.55], [1.085, 1.907, 15.033], [6.957, 5.624, 18.925]]}, "notes_on_the_results": {"known_limit": "Where our DFT code holds a lanthanide's 4f shell in the core, it uses pslibrary's PAW files with an added f projector. That projector was set by agreement with VASP, so a repeat in VASP isn't wholly independent. "}, "run_times": ["melt and quench of 2 cells with the learned potential PET-MAD, 64 runs (154 atoms): 1,906 to 5,126 s each on 4 vCPUs (AMD EPYC, Intel Xeon).", "r²SCAN relaxation in our DFT code, 128 runs (154 atoms): 114 to 823 s each on 16 vCPUs (AMD EPYC, Intel Xeon).", "HSE06 single point in our DFT code, 4 runs (154 atoms): 477 to 564 s each on 16 vCPUs (AMD EPYC)."]}